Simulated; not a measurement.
{"property": "capture of carriers at a defect's level", "host": "Hf₀.₅Zr₀.₅O₂ in hafnia's polar orthorhombic form, with Hf and Zr in alternate (001) planes", "formula": "HfZrO4", "space_group": "Pc", "defect": "W on a site of Hf next to a vacancy of Hf", "symbol": "W_Hf–v_Hf", "level": "(0/-1)", "method": "Every value is calculated by DFT, and not measured, in our plane-wave PAW DFT code. Each is under its method's name: the screened hybrid HSE06; DD-r²SCAN, which is r²SCAN with a share of 1/ε∞ = 0.205 of unscreened exact exchange; the middle-range hybrid HISS; or plain r²SCAN, whose gap is too narrow. The cell has 144 sites, on r²SCAN's lattice, with one mean-value k-point and smooth cutoffs centred on 510 eV (HSE06 and HISS) and 540 eV (DD-r²SCAN and r²SCAN). Each charge's start came from a search of many sites, shapes and spins in r²SCAN and HSE06, on an earlier build. HSE06 relaxed those starts. To find two states that a downhill path joins, one charge's structure is then given the other charge and relaxed. Each method relaxed both states at those spins, and followed each along the line through the minima, with closed shells kept unpolarised. Lower electronic states were searched for at both minima's structures, and not at the other points. The points take a looser SCF tolerance than the default, which moved a test's energy by under 0.2 meV. Where the carrier leaves its orbital on the defect, the difference of the two curves is extended as a straight line. Levels have Kumagai and Oba's correction (Phys. Rev. B 89, 195205), and count from that method's own band edges. The ions beyond the cell are added, as a second vibration that a point charge displaces, to the relaxation energies, Huang–Rhys factors, light, barriers and cross-sections. Cross-sections follow Alkauskas, Yan and Van de Walle (Phys. Rev. B 90, 075202), on each method's anharmonic curves. All take HSE06's electron–phonon coupling with the bands within 26 meV of the edge, uncorrected for the cell's charge, and a point charge's Sommerfeld factor at HSE06's harmonic mean mass. That analysis is by our own code. There is no spin–orbit coupling, dispersion term, vibrational entropy or narrowing of the gap by vibrations.", "lab_check": {"result": "This kind missed most of the marks that were set before it was compared with measurements. Only its levels passed. The figures are HSE06's, mostly for Si, Ge and GaN, and no gate oxide or silicon nitride was checked.", "levels": "Passed in HSE06 and DD-r²SCAN, and missed in the other two. 55 of 57 were found, and missed by 0.13 eV on average (10% of the gap), and by up to 0.67. DD-r²SCAN's missed by 0.13, HISS's by 0.18 and r²SCAN's by 0.28. Differences within a host missed by 0.14 eV, which is 90% of their mean size, though those over 0.2 eV had the right sign in 93% of pairs. The only three in oxides (Ga₂O₃ and ZnO) were all about 0.4 eV too shallow (34 to 71% of their depth). HSE06's gaps of GaN and AlN are 8% too narrow, and the other hybrids' 5 to 16% too wide. Oxides' gaps may be further off.", "relaxation_energies": "Missed. 20 were too large by 0.17 eV on average (53% of the measured mean), as an offset and not a factor, and the other hybrids' were larger still. In GaN about 0.07 eV of that comes from how the measured ones are defined. Changes within a host were good to 28%, and those over 0.1 eV had the right sign in 96% of pairs. Ten phonon energies were 37% too low, largely as they leave out the ions beyond the cell.", "light": "Missed. All 16 energies were too low, by 0.45 eV on average (17%; DD-r²SCAN's missed by 12% and HISS's by 11%) and by up to 1.3 in ZnO, though changes over 0.2 eV within a host all had the right sign. Ten widths in GaN were within 11% on average, but their order was unreliable.", "cross_sections": "Missed badly. 30 of 44 got a value. The 16 that release under three times their relaxation energy were off by a median factor of 10, and by up to 10⁵. The other 14 were off by a median factor of about 6,000, and by up to 10¹⁰ or more, nearly all too low, as were all 7 at attractive centres.", "barriers": "Missed. The cross-sections' own had a value for only 11, which missed by 0.02 eV on average, or as much as their size. Of the 16 classical barriers on the curves, 8 were under 0.1 eV, and the rest were 0.12 to 2.3 eV. So a high barrier or a small cross-section here doesn't show that the real capture is slow."}, "known_error": "A random sample, of 69 levels of 25 defects, was repeated in HSE06 in a cell about twice as large, at one k-point. In gaps over 2 eV the levels moved by 0.3% of the gap on average, the relaxation energies by 1.5% of their mean and the barriers by 5% of theirs. In narrower gaps those were 1.3%, 7% and 27%, the last mostly in a few cases. Cross-sections typically moved under twofold, but at worst by over 10⁵ (in Ge). By the later, fuller set of those repeats, about one in nine distances between the minima, and one in seven Huang–Rhys factors, moved by 10% or more. Searching 26 crossings in all coordinates changed their barriers by about 20% of their mean, and lowered 5 by over 0.1 eV. In a small cell, VASP's HSE06 repeated 172 sums of the two relaxation energies to 0.3% of their mean in the wider gaps, and to 0.5% in the narrower. In one more it ended in another electronic state, and was 55% higher. A barrier that rests on an extended curve is rough. Searching 61 defects again, with three times the random moves, found a lower state at 7 of their 183 stable charges (4%).", "definitions": "Q is the mass-weighted distance along the straight line from the higher charge's minimum (x = 0) to the lower's (x = 1). A charge's relaxation energy is its energy at the other's structure above its own minimum. Its phonon energy is from the cell's curvature along Q about that minimum, and its Huang–Rhys factor counts the phonons in its relaxation. A barrier on the curves is the least classical energy at which the two states meet, with the carrier at its band's edge. Tunnelling or a crossing off the line can make a real activation energy far lower, and a repulsive centre's field adds to it. Marcus's is (released − λ)²/4λ, for the mean relaxation energy λ, where the two are within twofold. A capture is inverted if it releases more than the final charge's relaxation energy. Light's energies are vertical ones, between the level and that band's edge. They're given where they lie in the gap and both charges keep the carrier on the defect, and don't show that it glows. A width is at half height, for a Gaussian. It takes one vibration along the line for all those in the cell, and so is narrower than they would give wherever soft and stiff ones both take part. A cross-section is for direct capture by many phonons alone, into one final structure, and is the coefficient over √(3kT/m), with the density-of-states mass. It leaves out capture through excited or hydrogen-like states, other vibrations, Auger capture and light, so a real one can be far larger. The carrier is taken to be in its band, though many oxides trap holes by themselves. A host's atom between the sites, with an empty site beside it, has sometimes just swung aside by about 1 Å, with its bonds whole. A small v is a vacancy.", "notes_with_values_in_HSE06_unless_they_name_another_method": ["In this host HSE06 traps a hole with no defect, about 0.35 eV from its band's edge. So a defect binds one only by as much as its level is deeper than that.", "Some of these results are doubtful; see the notes after them."], "band_gap_eV": {"HSE06": 5.62, "DD-r²SCAN": 6.33, "HISS": 6.49, "r²SCAN": 4.47}, "level_above_valence_band_eV": {"HSE06": 1.36, "DD-r²SCAN": 1.46, "HISS": 1.84, "r²SCAN": 0.33}, "distance_between_the_minima_u½Å": {"HSE06": 7.79, "DD-r²SCAN": 7.74, "HISS": 8.07, "r²SCAN": 7.03}, "longest_move_of_an_atom_Å": {"HSE06": 0.87, "DD-r²SCAN": 0.86, "HISS": 0.97, "r²SCAN": 0.68}, "part_of_each_relaxation_energy_from_ions_beyond_the_cell_eV": 0.29, "states": [{"charge": 0, "net_spin_μB": 0, "structure_in_HSE06": "One O lies between the sites, with 1 O at 1.45 Å, 1 Hf at 2.10 Å and 1 Zr at 2.12 Å. One W lies on a 7-fold site of Hf, with 7 O at 1.75 to 2.26 Å. A 7-fold site of Hf is empty, 3.10 Å from the O and 3.76 Å from the W. A 3-fold site of O is empty, 1.08 Å from the O and 3.74 Å from the W. The two empty sites are 2.04 Å apart. Those two atoms are 4.10 Å apart. Of the host's other atoms, these have drawn together: Hf–O from 3.28 to 2.35 Å.", "relaxation_is_a_rough_one_from_an_extended_curve_in": "r²SCAN", "relaxation_energy_eV": {"HSE06": 2.46, "DD-r²SCAN": 2.53, "HISS": 3.24, "r²SCAN": 1.67}, "phonon_energy_meV": {"HSE06": 35, "DD-r²SCAN": 36, "HISS": 38, "r²SCAN": 34}, "Huang_Rhys_factor": {"HSE06": 66.0, "DD-r²SCAN": 66.0, "HISS": 81.0, "r²SCAN": 44.0}}, {"charge": -1, "net_spin_μB": 1, "structure_in_HSE06": "One W lies on a 7-fold site of Hf, with 7 O at 1.74 to 2.30 Å. A 7-fold site of Hf is empty, 3.78 Å from the W.", "relaxation_energy_eV": {"HSE06": 3.12, "DD-r²SCAN": 3.33, "HISS": 3.13, "r²SCAN": 3.39}, "phonon_energy_meV": {"HSE06": 23, "DD-r²SCAN": 23, "HISS": 24, "r²SCAN": 22}, "Huang_Rhys_factor": {"HSE06": 130.0, "DD-r²SCAN": 130.0, "HISS": 120.0, "r²SCAN": 140.0}}], "electron_capture": {"reaction": "W_Hf–v_Hf(0) + e⁻ → W_Hf–v_Hf(-1)", "centre": "neutral", "energy_released_eV": {"HSE06": 4.26, "DD-r²SCAN": 4.87, "HISS": 4.66, "r²SCAN": 4.13}, "barrier_rests_on_an_extended_curve_in": "HSE06, DD-r²SCAN, HISS and r²SCAN", "barrier_on_the_curves_eV": {"HSE06": 0.01, "DD-r²SCAN": 0.0, "HISS": 0.02, "r²SCAN": 0.01}, "Marcus's_barrier_eV": {"HSE06": 0.19, "DD-r²SCAN": 0.32, "HISS": 0.17}, "emitted_light_eV": {"HSE06": 1.13, "DD-r²SCAN": 1.54, "HISS": 1.53, "r²SCAN": 0.75}, "no_cross_section": "No usable electron–phonon coupling was obtained."}, "hole_capture": {"reaction": "W_Hf–v_Hf(-1) + h⁺ → W_Hf–v_Hf(0)", "centre": "attractive", "energy_released_eV": {"HSE06": 1.36, "DD-r²SCAN": 1.46, "HISS": 1.84, "r²SCAN": 0.33}, "Marcus's_barrier_eV": {"HSE06": 0.18, "DD-r²SCAN": 0.18, "HISS": 0.14}, "absorbed_light_that_frees_the_carrier_eV": {"HSE06": 4.48, "DD-r²SCAN": 4.79, "HISS": 4.96, "r²SCAN": 3.72}, "no_cross_section": "No usable electron–phonon coupling was obtained."}, "agreement_between_methods": {"the_level_lies": {"in the gap's lower half": "HSE06, DD-r²SCAN, HISS and r²SCAN"}, "the_lower_barrier_on_the_curves_is": {"the electron's": "HSE06, DD-r²SCAN, HISS and r²SCAN"}, "the_electron's_capture_is": {"inverted": "HSE06, DD-r²SCAN, HISS and r²SCAN"}, "the_hole's_capture_is": {"not inverted": "HSE06, DD-r²SCAN, HISS and r²SCAN"}, "range_of_λ_among_the_hybrids_as_percent_of_its_mean": 13}, "atoms_in_HSE06": {"orbital_that_takes_the_carrier": "By Löwdin's projections at x = 0.5 and one k-point, which can make like atoms differ, it has 49% on O1 (mostly p) and 37% on O2 (mostly p), and 1% on the half of the atoms that is furthest from the defect.", "bonds_and_near_distances_that_change_most_Å_from_0_to_-1": ["O12–O1 5.387 → 4.541", "Hf1–O14 2.348 → 3.153", "O1–O11 4.867 → 4.065", "O1–O2 1.447 → 2.237", "O1–O10 4.321 → 3.672", "Hf1–O2 2.722 → 2.171", "Hf2–O1 2.920 → 3.262", "O13–Hf1 2.399 → 2.260", "O2–Zr2 2.276 → 2.151"], "columns": "atom | place at x = 0, in Å from the defect's middle | move to x = 1, in Å | moments at x = 0 and 1, in μB | Bader charges likewise", "nearest_atoms": ["W1 | 2.54 -0.93 0.39 | 0.00 -0.01 0.02 | 0.00 0.00 | 3.19 3.19", "O1 | -1.46 -0.89 -0.50 | 0.48 0.69 0.23 | 0.00 0.79 | -0.70 -0.81", "O2 | -1.57 -2.29 -0.83 | -0.13 0.05 -0.01 | 0.00 0.14 | -0.78 -1.32", "O3 | 1.77 0.45 -0.36 | 0.03 -0.01 -0.01 | 0.00 0.00 | -1.05 -1.04", "O4 | 3.00 0.00 2.01 | -0.01 0.01 0.01 | 0.00 0.00 | -1.27 -1.27", "O5 | 3.44 -2.19 -0.80 | -0.01 0.00 0.01 | 0.00 0.00 | -1.29 -1.29", "O6 | 1.27 -1.89 1.57 | 0.00 0.01 -0.01 | 0.00 0.00 | -1.32 -1.31", "O7 | 4.27 -0.04 -0.20 | 0.01 -0.01 0.01 | 0.00 0.00 | -1.31 -1.32", "Hf1 | -3.12 -0.74 0.78 | 0.30 -0.20 -0.29 | 0.00 0.01 | 2.75 2.77", "Zr1 | -0.36 -0.95 -2.31 | -0.05 0.01 0.11 | 0.00 0.01 | 2.72 2.73", "O8 | 3.80 -2.31 1.64 | 0.00 0.01 0.01 | 0.00 0.00 | -1.37 -1.37", "O9 | 0.95 -1.92 -0.86 | -0.01 -0.04 -0.01 | 0.00 0.01 | -1.34 -1.34", "O10 | -1.64 2.80 1.75 | -0.01 -0.01 0.00 | 0.00 0.00 | -1.30 -1.30", "O11 | 1.16 3.19 -0.97 | -0.01 0.01 0.01 | 0.00 0.00 | -1.34 -1.34", "O12 | 1.20 3.21 1.78 | 0.00 0.01 0.00 | 0.00 0.00 | -1.31 -1.31", "O13 | -1.54 -2.30 1.70 | 0.05 -0.02 -0.01 | 0.00 0.00 | -1.40 -1.40", "Hf2 | -0.09 -3.28 0.46 | -0.04 0.01 -0.06 | 0.00 0.00 | 2.78 2.77", "Zr2 | -3.14 -3.33 -2.11 | 0.06 0.03 0.01 | 0.00 0.01 | 2.73 2.73", "O14 | -4.68 0.53 1.99 | -0.18 0.21 0.22 | 0.00 0.00 | -1.41 -1.38"]}, "curves_in_HSE06": {"columns": "x | Q in u½Å | the cell's energy in eV above its own minimum, of W_Hf–v_Hf(0) | of W_Hf–v_Hf(-1). Brackets mark a point that the curve leaves out, as one charge's electrons are changing their state there or before it, and a dash one that wasn't obtained.", "points": ["-0.44 | -3.41 | 2.634 | (5.490)", "-0.34 | -2.65 | 1.435 | (4.284)", "-0.24 | -1.86 | 0.634 | (3.478)", "-0.14 | -1.12 | 0.207 | (3.047)", "0.00 | 0.00 | 0.000 | (2.836)", "0.12 | 0.97 | 0.114 | (2.942)", "0.25 | 1.95 | 0.394 | 2.281", "0.38 | 2.92 | 0.759 | 1.507", "0.50 | 3.90 | 1.150 | 0.928", "0.62 | 4.87 | 1.518 | 0.511", "0.75 | 5.85 | 1.814 | 0.227", "0.88 | 6.82 | (2.016) | 0.057", "1.00 | 7.79 | (2.175) | 0.000", "1.20 | 9.32 | (2.432) | 0.149", "1.39 | 10.84 | (2.928) | 0.637", "1.56 | 12.14 | – | 1.467", "1.71 | 13.29 | – | 2.636"]}, "host_crystal": {"primitive_cell_Å": ["0.0000 5.0511 0.0000", "-0.0077 0.0000 5.0781", "5.2654 0.0000 -0.0080"], "supercell_matrix": [[-2, 1, -1], [1, -2, -1], [-1, -2, 1]], "nearest_image_Å": 12.5, "means_over_directions_in_r²SCAN": {"optical_permittivity": 4.88, "static_permittivity": 23.6, "mean_longitudinal_optical_phonon_meV": 83}, "masses_of_one_band_and_valley_in_HSE06": {"electron": {"density_of_states": 1.8, "harmonic_mean": 1.8}, "hole": {"density_of_states": 2.5, "harmonic_mean": 1.7}}}, "notes_on_the_results": {"notes_with_values_in_HSE06_unless_they_name_another_method": ["This W_Hf–v_Hf(0) lies 0.46 eV above the lowest that was found at that charge, and so is metastable. The level between the two charges' lowest states is at 1.82 eV from the valence band's edge.", "W_Hf–v_Hf(0) is never the lowest charge (a negative U), by at least 0.01 eV: +1 and -2 are equal at 1.65 eV from the valence band's edge.", "At the other charge's structure W_Hf–v_Hf(0) has a lower electronic state than the one whose values are given: by 1.09 eV in HSE06 (net spin 2 μB), 1.35 eV in DD-r²SCAN (net spin 2 μB) and 1.64 eV in HISS (net spin 2 μB).", "W_Hf–v_Hf(-1) is never the lowest charge (a negative U), by at least 0.18 eV: +1 and -2 are equal at 1.65 eV from the valence band's edge.", "In HSE06 the relaxation energy of W_Hf–v_Hf(0) is from a calculated point that the curves leave out, where the carrier has partly spread. The extended curve passes above it, at 2.81 eV, since the spreading lowers that point and the extension can overshoot.", "In HSE06, DD-r²SCAN, HISS and r²SCAN the carrier changes its orbital on the defect between the minima. The curves keep to one orbital, so barriers beyond that change are less sure.", "In HSE06, DD-r²SCAN, HISS and r²SCAN an atom moves by over 0.6 Å, so one straight vibration describes the change only roughly.", "In DD-r²SCAN the relaxation energy of W_Hf–v_Hf(0) is from a calculated point that the curves leave out, where the carrier has partly spread. The extended curve passes above it, at 2.87 eV, since the spreading lowers that point and the extension can overshoot."]}, "run_times": ["HSE06 relaxation and search for lower electronic states in our DFT code, 4 runs (143 atoms): 29 to 45 s each on one H100.", "HSE06 in our DFT code: both charges' relaxations, the points of both curves, and the searches for lower electronic states (143 atoms): 378 s on one H100.", "HSE06 relaxation of the perfect supercell, and band edges in the primitive cell, in our DFT code (144 atoms): 24 s on one H200.", "HSE06 electron–phonon couplings with the band edges in our DFT code (143 atoms): 65 s on one H100.", "DD-r²SCAN in our DFT code: both charges' relaxations, the points of both curves, and the searches for lower electronic states (143 atoms): 400 s on one H100.", "DD-r²SCAN relaxation of the perfect supercell, and band edges in the primitive cell, in our DFT code (144 atoms): 24 s on one H200.", "HISS in our DFT code: both charges' relaxations, the points of both curves, and the searches for lower electronic states (143 atoms): 481 s on one H100.", "HISS relaxation of the perfect supercell, and band edges in the primitive cell, in our DFT code (144 atoms): 34 s on one H200.", "r²SCAN in our DFT code: both charges' relaxations, the points of both curves, and the searches for lower electronic states (143 atoms): 1,641 s on 32 vCPUs (AMD EPYC 9755).", "r²SCAN relaxation of the perfect supercell, and band edges in the primitive cell, in our DFT code (144 atoms): 17 s on 32 vCPUs (AMD EPYC)."]}